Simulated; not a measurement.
{"material": "amorphous SiO₂/largely crystalline HfO₂ with an oxide layer of 50% Be and 50% Ga", "family": "dipole layers between amorphous silica and largely crystalline hafnia", "design": {"dopant": "Be", "codopant": "Ga", "share": 50}, "added_cations_1e14_per_cm2": {"Be": 3.63, "Ga": 3.63}, "method": "Learned potentials made this structure. NEP89 quenched the two films, and PET-MAD relaxed them, and then, with every mass set to 25 u, melted the middle of the stack at 5000 K, held it at 3200 K for 4.5 ps, cooled it to 1400 K in 9 ps and then to 100 K, and relaxed it. r²SCAN at 500 eV (PAW, Γ point, dipole correction) then relaxed it for up to 12 steps, towards 0.12 eV/Å. Atoms tagged 0 stayed where the potentials put them, and those tagged 2 moved as one body. The undoped stacks' and crystalline oxides' values were calculated beforehand in the DFT code, with the same PAW files. A threshold shift is the vacuum step of a blank, which is the same stack with a layer of HfO₂, less this stack's.", "check_against_measurements": "This method missed its check: for six elements, differences between mean shifts were 0.32 V off, where 0.25 was allowed and predicting no change gives 0.44. That supports a large change's direction, and not its size. The other quantities are unchecked. No measured shift was compared for Be. No measured shift was compared for Ga.", "limits": "There is no silicon channel, gate metal or fixed charge, and the layer was put at the interface by hand. The potentials have no explicit long-range electrostatics. PET-MAD's energies favour large dipoles more than r²SCAN's do, so it probably exaggerates differences between layers. The slab's free faces can set its gap. The melt's height is fixed by an assumed volume for each oxide, which the added thickness mostly repeats.", "note": "This is one small glass. Its step scatters from glass to glass by 0.6 to 1.2 V, depending on the layer, so only the mean of many is a prediction. A state's shares are as the DFT code divides it among the atoms, and another division would give other shares.", "zero_of_the_shifts": "The blank only adds HfO₂ to HfO₂, which should shift nothing, yet its vacuum step lies 0.26 ± 0.05 V from that of the stack with no layer, for an unknown cause. So the zero of these shifts is unsure by about that much, and those from the blank were mostly more negative than the measured ones.", "threshold_shift_of_all_cells_V": {"mean": 0.03, "standard_error": 0.076, "cells": 126, "mean_from_the_stack_with_no_layer": 0.293}, "r2SCAN": {"vacuum_step_hafnia_less_silica_eV": -1.061, "slab_gap_eV": 4.175, "highest_filled_state_shares": {"Si": 0.0, "O": 0.95, "Hf": 0.05, "Be": 0.0, "Ga": 0.0}, "lowest_empty_state_shares": {"Si": 0.02, "O": 0.48, "Hf": 0.43, "Be": 0.01, "Ga": 0.05}, "threshold_shift_V": -0.357, "largest_force_left_eV_per_angstrom": 0.112, "dopants": {"Be": {"effective_coordination_number": 3.31, "oxygen_bond_angstrom": 1.585, "share_of_its_oxygens_on_Si": 0.54, "share_of_its_oxygens_on_Hf": 0.62}, "Ga": {"effective_coordination_number": 3.88, "oxygen_bond_angstrom": 1.846, "share_of_its_oxygens_on_Si": 0.8, "share_of_its_oxygens_on_Hf": 0.4}}, "Si_O_Si_bridges": 37, "oxygens_on_one_Si": 22, "O_O_bonds": 0}, "structure_from_the_learned_potentials": {"cell_angstrom": [10.5, 10.5, 28.0], "elements": "Si O O Si Si Si Si O O Si Si O Si O O O O O O Si O O Si O O O O Si O Si O Si O O O O O O Si O O O Si O Si O Si Si O Si O Si Si O O Si O O O O O O O Si O Si O O O O O O O O O Hf Hf Hf O O O Hf O Hf O Hf O Hf Hf Hf O O O Hf O O Hf Hf O O Hf Hf O O O Hf O O Hf O O Hf O O O O O Hf Hf O O Hf O O Hf O O Hf Hf O O O O O O O O O O O Hf O O O Be O Be O O Ga O O O O Ga Ga Ga O O Be Be O", "tags": "000110000011010101110110011001011111011101001111100011011110010010101010121212222212222122112112112121211122111211212122112212222111211211211122111111111111111111", "positions_angstrom": [[0.76, 0.581, 5.865], [4.452, 4.374, 8.031], [8.65, 3.185, 6.754], [4.548, 4.508, 11.849], [9.971, 5.232, 10.291], [4.683, 7.5, 6.565], [5.706, 1.906, 5.958], [0.191, 9.733, 6.572], [2.17, 0.05, 5.213], [8.631, 1.666, 6.165], [6.068, 6.741, 10.501], [4.69, 7.594, 10.294], [9.533, 9.768, 7.715], [7.493, 5.267, 14.179], [4.379, 6.017, 5.952], [0.658, 4.449, 11.073], [1.183, 1.844, 6.791], [9.828, 1.929, 12.184], [8.698, 5.325, 11.386], [6.268, 0.177, 10.958], [5.341, 3.475, 5.693], [5.77, 10.342, 9.452], [8.679, 5.557, 12.995], [3.704, 10.429, 7.468], [3.813, 7.754, 7.921], [3.098, 9.862, 13.276], [10.349, 6.766, 9.827], [9.352, 4.511, 7.358], [2.787, 3.875, 6.054], [2.635, 5.012, 14.042], [4.206, 8.718, 5.574], [7.231, 4.312, 15.576], [10.313, 9.487, 9.139], [0.596, 3.507, 16.907], [6.024, 9.535, 12.033], [5.349, 1.39, 11.585], [7.197, 1.58, 5.415], [6.794, 7.165, 11.901], [3.251, 4.301, 9.143], [5.542, 5.25, 10.821], [8.646, 0.603, 7.408], [3.679, 3.658, 10.634], [1.56, 3.396, 7.002], [2.054, 3.38, 8.547], [3.345, 7.369, 9.4], [3.323, 5.297, 12.596], [0.466, 8.292, 10.069], [2.915, 0.882, 13.712], [2.074, 8.263, 9.775], [7.62, 7.162, 7.713], [9.89, 1.242, 5.172], [4.726, 0.668, 8.498], [6.076, 8.208, 12.939], [4.429, 1.472, 14.177], [8.622, 8.436, 7.71], [8.578, 0.978, 12.389], [7.068, 6.831, 9.231], [3.589, 1.308, 9.415], [5.315, 3.538, 12.813], [9.582, 4.357, 8.954], [0.354, 4.46, 6.723], [0.301, 8.695, 11.591], [4.675, 0.869, 5.238], [4.265, 4.461, 6.407], [7.836, 0.61, 10.976], [3.661, 10.243, 5.843], [2.852, 5.819, 9.479], [8.454, 5.859, 7.129], [1.538, 6.005, 14.77], [5.608, 1.663, 7.575], [7.32, 1.42, 13.404], [6.298, 7.531, 6.826], [0.252, 8.397, 19.194], [6.576, 1.676, 22.826], [5.564, 8.64, 19.17], [5.138, 1.675, 21.3], [5.03, 8.949, 17.202], [10.393, 5.17, 21.296], [6.25, 10.424, 21.013], [9.02, 5.169, 22.764], [3.724, 6.93, 20.82], [10.388, 1.674, 21.297], [0.818, 8.525, 14.657], [5.135, 8.676, 21.305], [3.722, 10.428, 20.817], [7.723, 10.423, 22.398], [8.982, 3.415, 20.812], [1.814, 6.981, 18.904], [7.726, 6.923, 22.398], [7.726, 3.42, 22.396], [4.571, 7.036, 17.39], [1.206, 7.568, 17.062], [3.764, 8.68, 22.778], [0.055, 4.6, 15.362], [6.442, 2.919, 15.554], [8.976, 6.925, 20.813], [2.922, 0.128, 18.943], [7.998, 0.032, 15.088], [1.324, 8.675, 22.825], [5.16, 5.142, 19.123], [2.473, 6.925, 22.402], [4.996, 1.64, 16.085], [6.259, 3.423, 21.004], [1.071, 10.162, 17.278], [2.394, 1.763, 12.413], [3.106, 3.243, 18.912], [1.009, 3.422, 21.005], [6.581, 5.171, 22.825], [0.179, 1.557, 17.171], [8.977, 9.006, 15.869], [2.686, 5.168, 18.207], [2.475, 3.423, 22.399], [6.269, 0.057, 16.205], [0.188, 5.248, 19.19], [1.002, 6.925, 21.012], [6.908, 7.907, 17.112], [1.0, 10.426, 21.011], [9.277, 4.11, 18.484], [2.471, 10.426, 22.402], [9.016, 8.675, 22.768], [6.396, 5.412, 16.425], [4.372, 5.172, 16.938], [3.766, 1.675, 22.774], [3.731, 3.421, 20.816], [6.374, 6.695, 18.746], [6.251, 6.926, 21.014], [1.329, 5.172, 22.825], [10.387, 8.676, 21.298], [5.142, 5.172, 21.301], [7.889, 5.43, 18.736], [8.676, 4.084, 16.311], [2.947, 8.658, 18.756], [8.972, 10.426, 20.811], [3.954, 0.259, 17.242], [4.371, 1.663, 19.296], [6.576, 8.674, 22.828], [1.765, 1.793, 18.724], [4.129, 3.113, 17.18], [1.323, 1.678, 22.826], [9.557, 2.075, 18.651], [8.029, 7.345, 15.574], [9.695, 4.371, 13.529], [3.77, 5.174, 22.77], [9.016, 1.67, 22.771], [0.483, 8.792, 17.768], [9.307, 1.268, 15.8], [5.78, 2.07, 13.022], [4.674, 7.694, 13.448], [1.964, 0.94, 15.044], [1.922, 9.654, 15.644], [6.985, 8.538, 14.26], [1.581, 3.722, 13.953], [9.119, 7.057, 13.454], [3.577, 8.827, 15.606], [10.174, 8.618, 13.224], [3.606, 1.798, 11.079], [0.482, 3.283, 12.451], [3.796, 4.836, 15.108], [9.826, 6.379, 15.892], [0.76, 7.21, 15.59], [3.744, 8.704, 14.052], [9.052, 10.142, 13.265]]}, "structure_after_r2SCAN": {"cell_angstrom": [10.5, 10.5, 28.0], "elements": "Si O O Si Si Si Si O O Si Si O Si O O O O O O Si O O Si O O O O Si O Si O Si O O O O O O Si O O O Si O Si O Si Si O Si O Si Si O O Si O O O O O O O Si O Si O O O O O O O O O Hf Hf Hf O O O Hf O Hf O Hf O Hf Hf Hf O O O Hf O O Hf Hf O O Hf Hf O O O Hf O O Hf O O Hf O O O O O Hf Hf O O Hf O O Hf O O Hf Hf O O O O O O O O O O O Hf O O O Be O Be O O Ga O O O O Ga Ga Ga O O Be Be O", "tags": "000110000011010101110110011001011111011101001111100011011110010010101010121212222212222122112112112121211122111211212122112212222111211211211122111111111111111111", "positions_angstrom": [[0.76, 0.581, 5.865], [4.452, 4.374, 8.031], [8.65, 3.185, 6.754], [4.588, 4.621, 11.797], [10.007, 5.305, 10.241], [4.683, 7.5, 6.565], [5.706, 1.906, 5.958], [0.191, 9.733, 6.572], [2.17, 0.05, 5.213], [8.631, 1.666, 6.165], [6.078, 6.847, 10.494], [4.679, 7.665, 10.3], [9.533, 9.768, 7.715], [7.567, 5.454, 14.078], [4.379, 6.017, 5.952], [0.718, 4.571, 11.024], [1.183, 1.844, 6.791], [9.897, 2.121, 12.122], [8.751, 5.466, 11.337], [6.339, 0.311, 10.925], [5.341, 3.475, 5.693], [5.807, 10.392, 9.452], [8.765, 5.743, 12.936], [3.704, 10.429, 7.468], [3.813, 7.754, 7.921], [3.185, 10.087, 13.16], [10.375, 6.827, 9.738], [9.352, 4.511, 7.358], [2.787, 3.875, 6.054], [2.718, 5.261, 13.971], [4.206, 8.718, 5.574], [7.332, 4.558, 15.492], [10.308, 9.542, 9.134], [0.691, 3.794, 16.86], [6.092, 9.706, 12.032], [5.442, 1.555, 11.517], [7.197, 1.58, 5.415], [6.815, 7.313, 11.87], [3.242, 4.335, 9.129], [5.595, 5.342, 10.776], [8.646, 0.603, 7.408], [3.729, 3.729, 10.606], [1.56, 3.396, 7.002], [2.054, 3.38, 8.547], [3.344, 7.403, 9.401], [3.379, 5.467, 12.499], [0.484, 8.345, 10.034], [3.008, 1.084, 13.673], [2.086, 8.317, 9.741], [7.62, 7.162, 7.713], [9.89, 1.242, 5.172], [4.726, 0.668, 8.498], [6.128, 8.37, 12.92], [4.528, 1.656, 14.125], [8.622, 8.436, 7.71], [8.654, 1.158, 12.32], [7.078, 6.891, 9.229], [3.596, 1.311, 9.42], [5.369, 3.693, 12.786], [9.582, 4.357, 8.954], [0.354, 4.46, 6.723], [0.34, 8.753, 11.551], [4.675, 0.869, 5.238], [4.265, 4.461, 6.407], [7.91, 0.742, 10.924], [3.661, 10.243, 5.843], [2.849, 5.853, 9.462], [8.454, 5.859, 7.129], [1.627, 6.266, 14.682], [5.608, 1.663, 7.575], [7.407, 1.616, 13.338], [6.298, 7.531, 6.826], [0.349, 8.725, 19.121], [6.686, 2.035, 22.748], [5.672, 9.001, 19.09], [5.247, 2.034, 21.222], [5.168, 9.262, 17.122], [10.503, 5.53, 21.218], [6.36, 10.783, 20.935], [9.13, 5.528, 22.686], [3.834, 7.29, 20.742], [10.498, 2.034, 21.219], [0.914, 8.777, 14.599], [5.245, 9.035, 21.227], [3.832, 10.787, 20.739], [7.833, 10.782, 22.32], [9.092, 3.774, 20.734], [1.924, 7.299, 18.843], [7.836, 7.282, 22.32], [7.836, 3.779, 22.318], [4.72, 7.347, 17.316], [1.324, 7.889, 16.984], [3.874, 9.039, 22.7], [0.147, 4.855, 15.297], [6.551, 3.166, 15.47], [9.086, 7.284, 20.735], [3.029, 0.445, 18.874], [8.123, 0.297, 15.054], [1.434, 9.034, 22.747], [5.285, 5.484, 19.058], [2.583, 7.284, 22.324], [5.087, 1.923, 16.024], [6.369, 3.782, 20.926], [1.162, 10.464, 17.24], [2.464, 1.984, 12.397], [3.224, 3.573, 18.831], [1.119, 3.782, 20.927], [6.691, 5.53, 22.747], [0.277, 1.853, 17.158], [9.076, 9.248, 15.798], [2.815, 5.507, 18.124], [2.585, 3.782, 22.321], [6.388, 0.35, 16.136], [0.3, 5.586, 19.113], [1.112, 7.284, 20.934], [7.041, 8.204, 17.067], [1.11, 10.785, 20.933], [9.385, 4.435, 18.433], [2.581, 10.785, 22.324], [9.126, 9.034, 22.69], [6.512, 5.691, 16.314], [4.495, 5.498, 16.84], [3.876, 2.034, 22.696], [3.841, 3.78, 20.738], [6.493, 7.041, 18.704], [6.361, 7.285, 20.936], [1.439, 5.531, 22.747], [10.497, 9.035, 21.22], [5.252, 5.531, 21.223], [8.005, 5.761, 18.649], [8.769, 4.36, 16.247], [3.048, 8.976, 18.696], [9.082, 10.785, 20.733], [4.074, 0.558, 17.188], [4.484, 2.007, 19.213], [6.686, 9.033, 22.75], [1.884, 2.118, 18.648], [4.245, 3.437, 17.094], [1.433, 2.037, 22.748], [9.668, 2.384, 18.63], [8.135, 7.57, 15.545], [9.784, 4.561, 13.478], [3.879, 5.533, 22.692], [9.126, 2.029, 22.692], [0.568, 9.09, 17.696], [9.411, 1.54, 15.773], [5.86, 2.236, 12.962], [4.708, 7.893, 13.42], [2.066, 1.163, 14.994], [2.001, 9.888, 15.63], [7.053, 8.692, 14.226], [1.674, 3.959, 13.927], [9.202, 7.241, 13.404], [3.678, 9.128, 15.539], [10.244, 8.812, 13.194], [3.666, 1.873, 11.055], [0.584, 3.444, 12.432], [3.898, 5.131, 15.021], [9.954, 6.637, 15.851], [0.862, 7.468, 15.53], [3.808, 8.952, 13.99], [9.145, 10.347, 13.22]]}, "run_times": ["melt and quench of 2 cells with the learned potential PET-MAD, 64 runs (162 atoms): 2,162 to 5,181 s each on 4 vCPUs (AMD EPYC, Intel Xeon).", "r²SCAN relaxation, 127 runs (162 atoms): 99 to 544 s each on 16 vCPUs (AMD EPYC, Intel Xeon).", "HSE06 single point, 4 runs (162 atoms): 390 to 727 s each on 16 vCPUs (AMD EPYC, Intel Xeon)."]}